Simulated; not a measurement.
{"material": "amorphous Sn₆₀Hf₂₄Ga₁₆ oxide", "family": "amorphous oxide semiconductors", "design": {"base": "Sn", "second": "Hf", "second_percent": 24, "third": "Ga", "third_percent": 16, "fourth": null, "fourth_percent": 0}, "nominal_atomic_percent": {"Ga": 5.48, "Hf": 8.22, "O": 65.75, "Sn": 20.55}, "method": "One cell of this glass, which learned potentials quenched from the melt and DFT then relaxed. One cell's values scatter about the glass's. Springs kept the hot anions from pairing. So fast a quench leaves more disorder than a real glass has, and the composition may really crystallise or unmix. VASP then calculated the cells in r²SCAN+rVV10 at one k-point, without spin. A cell counts as relaxed if no force is over 0.15 eV/Å. A learned potential proposes how the ions follow a strain or a field, and directions in which it slides are pinned. That can leave one cell's modulus a fifth too high. The moduli are Voigt's averages, an upper bound. Neighbours are counted within 1.32 times the cation's usual distance to its three nearest anions, and their means are over the cations. The mean bond length averages each kind of bond's median. The formation energy is from the elements' crystals and molecules, whose runs had their own cutoff and k-meshes, with no correction. The electrons' responses are plain r²SCAN's. ε∞ is from our DFT code, by perturbation theory on a 3×3×3 mesh, with the cells as VASP had relaxed them. The ions' part of κ is VASP's, with Born charges from a finite field at one k-point. The spectrum is VASP's, of independent electrons on a 3×3×3 mesh, with the empty bands raised by HSE06's shift. Tauc's line is fitted where α is 30,000 to 200,000 per cm, and no gap is given where it ends well below the cells' lowest transitions. The index is at 633 nm, from our DFT code's ε∞, with that spectrum's dispersion.", "check_against_measurements": {"summary": "Against measurements on dense films and bulk glasses of oxides and oxynitrides, this method's mean error, and its root-mean-square error in a change, were: density 1% low and 5% (45 cases); Young's modulus 18% low and 21% (29 cases); index 1% high and 3% (34 cases); dielectric constant κ 3% low and 37% (76 cases); Tauc gap 13% low and 23% (31 cases, and 1 with no value). Over amorphous materials of all sorts, they were 1% high and 2% for 50 bond lengths, and 1% high and 13% for 53 coordination numbers. No formation energy or thermal conductivity was compared. Those cases had ε∞ from VASP's finite field at one k-point, so the index and κ with our DFT code's ε∞ haven't been compared with measurements.", "properties": {"density": {"bar": "met", "least_change_taken_as_resolved": "12%"}, "Young's modulus": {"bar": "missed, with an error in a change of 21% (23% among films), against a bar of 11% and 64% for predicting no change", "least_change_taken_as_resolved": "26%"}, "refractive index": {"bar": "missed, with an error in a change of 4.1% among films, against a bar of 3.5% and 19% for predicting no change", "least_change_taken_as_resolved": "7%"}, "dielectric constant κ": {"bar": "missed, with an error in a change of 37% (45% among films), against a bar of 15% and 90% for predicting no change", "least_change_taken_as_resolved": "57%"}, "mean bond length": {"bar": "missed, with an error in a change of 2.7% among films, against a bar of 2% and 22% for predicting no change", "least_change_taken_as_resolved": "4%"}, "mean coordination number": {"bar": "missed, with an error in a change of 13% (15% among films), against a bar of 10% and 69% for predicting no change", "least_change_taken_as_resolved": "17%"}}}, "atoms_in_the_cell": {"Ga": 6, "Hf": 8, "O": 65, "Sn": 20}, "density_g_per_cm3": 7.048, "youngs_modulus_gpa": 134.592, "mean_coordination": 5.853, "mean_bond_length_angstrom": 2.066, "formation_energy_ev_per_atom": -2.235, "static_dielectric_constant": 13.1, "refractive_index": 2.073, "bulk_modulus_gpa": 102.565, "shear_modulus_gpa": 52.522, "electronic_dielectric_constant": 4.143, "hse06_gap_between_levels_at_gamma_ev": 3.006, "failures": [], "structure_from_the_learned_potential": {"cubic_cell_side_angstrom": 10.753, "positions_angstrom": {"Ga": [[0.483, 2.404, 7.982], [6.106, 0.49, 2.211], [9.225, 3.448, 0.69], [5.627, 2.68, 5.68], [8.898, 6.122, 5.985], [7.828, 8.827, 4.546]], "Hf": [[6.571, 5.055, 7.657], [4.449, 0.955, 10.506], [10.298, 8.157, 0.13], [4.67, 8.254, 7.639], [3.113, 8.544, 10.31], [0.785, 4.482, 5.595], [1.714, 7.463, 6.554], [1.438, 0.337, 0.431]], "O": [[4.819, 7.633, 9.639], [2.627, 7.882, 8.287], [7.647, 10.122, 2.547], [3.519, 5.062, 9.59], [7.61, 4.663, 5.89], [5.031, 3.881, 6.992], [2.995, 2.455, 3.419], [7.183, 1.927, 6.412], [8.25, 7.807, 9.996], [8.466, 6.072, 7.944], [0.433, 9.062, 6.136], [4.991, 10.082, 6.46], [8.749, 10.309, 7.946], [5.275, 2.018, 1.393], [0.611, 2.591, 4.466], [2.779, 4.248, 1.523], [6.533, 9.015, 8.142], [8.473, 1.871, 1.206], [0.534, 6.792, 1.828], [8.173, 7.797, 6.136], [9.488, 8.131, 3.972], [3.47, 2.214, 8.809], [10.007, 0.135, 4.017], [0.325, 9.612, 1.962], [1.425, 7.483, 4.386], [1.396, 4.889, 3.676], [4.095, 1.692, 5.806], [6.007, 10.421, 0.496], [1.882, 2.93, 6.643], [4.057, 5.487, 3.586], [0.456, 1.434, 1.811], [10.185, 3.734, 7.072], [5.674, 1.055, 8.601], [10.382, 8.447, 8.61], [5.033, 0.262, 3.622], [2.723, 1.776, 0.368], [2.046, 0.273, 6.863], [3.837, 10.074, 9.056], [2.94, 6.747, 0.727], [9.132, 3.768, 9.67], [5.907, 3.36, 3.985], [9.701, 5.24, 4.508], [6.336, 4.907, 9.568], [2.385, 5.426, 6.558], [5.992, 7.504, 1.195], [5.579, 5.001, 1.607], [7.721, 10.422, 5.455], [0.281, 6.285, 9.967], [7.396, 6.173, 3.644], [6.049, 8.358, 4.237], [1.224, 9.191, 10.333], [9.184, 9.978, 0.281], [10.737, 6.186, 6.702], [0.313, 3.97, 0.966], [3.3, 10.166, 0.746], [10.387, 1.191, 6.708], [8.573, 2.402, 3.851], [8.734, 4.638, 2.075], [3.527, 8.143, 5.875], [3.805, 8.024, 2.97], [5.584, 6.599, 7.177], [1.232, 3.988, 8.951], [0.614, 0.912, 9.201], [8.828, 7.684, 1.503], [2.286, 10.36, 4.187]], "Sn": [[7.804, 4.195, 3.879], [0.106, 10.252, 7.769], [6.876, 0.083, 7.334], [2.377, 6.516, 2.856], [4.463, 3.574, 2.517], [9.435, 0.348, 2.018], [2.188, 1.439, 5.091], [5.559, 6.771, 3.036], [1.766, 5.063, 10.709], [7.376, 8.931, 0.692], [4.227, 9.423, 4.429], [10.119, 5.09, 8.612], [0.488, 9.26, 4.016], [8.402, 8.255, 8.09], [8.955, 1.273, 5.355], [3.863, 0.699, 7.569], [9.525, 6.416, 2.803], [5.139, 5.966, 10.664], [3.184, 4.007, 7.888], [1.279, 3.155, 2.538]]}}, "structure_relaxed_by_dft": {"cubic_cell_side_angstrom": 10.741, "positions_angstrom": {"Ga": [[0.469, 2.407, 7.984], [6.126, 0.504, 2.212], [9.186, 3.427, 0.677], [5.619, 2.67, 5.663], [8.876, 6.13, 5.96], [7.824, 8.851, 4.513]], "Hf": [[6.57, 5.036, 7.641], [4.462, 0.954, 10.49], [10.302, 8.135, 0.121], [4.678, 8.26, 7.636], [3.115, 8.528, 10.311], [0.771, 4.483, 5.581], [1.712, 7.457, 6.567], [1.442, 0.343, 0.429]], "O": [[4.831, 7.632, 9.637], [2.631, 7.863, 8.297], [7.649, 10.083, 2.569], [3.509, 5.059, 9.58], [7.589, 4.661, 5.865], [5.016, 3.883, 6.974], [2.975, 2.447, 3.425], [7.185, 1.953, 6.424], [8.264, 7.794, 9.975], [8.444, 6.067, 7.931], [0.434, 9.053, 6.129], [5.013, 10.079, 6.455], [8.763, 10.307, 7.957], [5.266, 2.021, 1.393], [0.577, 2.582, 4.467], [2.764, 4.229, 1.518], [6.538, 9.022, 8.156], [8.434, 1.844, 1.204], [0.529, 6.778, 1.82], [8.162, 7.811, 6.117], [9.484, 8.113, 3.966], [3.476, 2.216, 8.791], [9.996, 0.131, 4.014], [0.336, 9.59, 1.958], [1.423, 7.46, 4.396], [1.396, 4.874, 3.67], [4.08, 1.685, 5.803], [6.02, 10.412, 0.498], [1.871, 2.936, 6.627], [4.049, 5.485, 3.592], [0.443, 1.434, 1.803], [10.151, 3.727, 7.048], [5.688, 1.062, 8.62], [10.392, 8.425, 8.591], [5.053, 0.278, 3.632], [2.724, 1.787, 0.363], [2.049, 0.262, 6.875], [3.855, 10.04, 9.039], [2.919, 6.736, 0.731], [9.124, 3.738, 9.634], [5.891, 3.355, 3.967], [9.691, 5.226, 4.49], [6.346, 4.888, 9.561], [2.365, 5.425, 6.557], [5.987, 7.494, 1.193], [5.552, 4.992, 1.599], [7.728, 10.432, 5.465], [0.265, 6.273, 9.959], [7.384, 6.171, 3.623], [6.039, 8.353, 4.235], [1.227, 9.186, 10.321], [9.179, 9.965, 0.277], [10.716, 6.183, 6.689], [0.295, 3.96, 0.966], [3.311, 10.166, 0.733], [10.399, 1.181, 6.696], [8.54, 2.391, 3.838], [8.703, 4.627, 2.056], [3.522, 8.158, 5.885], [3.79, 8.03, 2.964], [5.584, 6.592, 7.192], [1.222, 3.984, 8.943], [0.614, 0.915, 9.202], [8.818, 7.678, 1.498], [2.283, 10.353, 4.187]], "Sn": [[7.782, 4.19, 3.863], [0.126, 10.238, 7.768], [6.893, 0.104, 7.347], [2.37, 6.511, 2.859], [4.442, 3.565, 2.514], [9.426, 0.333, 2.016], [2.17, 1.437, 5.099], [5.544, 6.773, 3.032], [1.754, 5.048, 10.7], [7.372, 8.909, 0.681], [4.234, 9.427, 4.428], [10.095, 5.086, 8.588], [0.489, 9.242, 4.014], [8.4, 8.251, 8.07], [8.965, 1.289, 5.35], [3.873, 0.692, 7.566], [9.505, 6.403, 2.792], [5.143, 5.954, 10.641], [3.179, 4.003, 7.876], [1.264, 3.143, 2.539]]}}, "run_times": ["r²SCAN response to a field in our DFT code, 4 runs (97 to 102 atoms): 30 to 41 s each on one H100."]}